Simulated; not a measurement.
{"formula": "TiIrO4", "space_group": "Cmmm", "property": "relaxed structure and formation energy", "method": {"name": "r²SCAN", "program": "our DFT code", "known_error": "On oxides and halides in our tests, it missed measured formation enthalpies by 0.07 eV per atom and volumes by 1% on average. Its competing phases and elements may have used any of our builds. Put on one zero, their energies agreed within 0.13 meV per atom in nine of ten, but about one magnetic run in fifty ended in another state."}, "notes": ["A learned potential took the relaxation's first steps, and DFT finished it. No distortion of lower symmetry was looked for, except any that an order of spins or orbitals brings, so the crystal may be unstable against one.", "The values with spin–orbit coupling rest on a further run, with no atom moved. All the others leave it out. In our tests on six compounds, our DFT code and VASP differed by 0.01 eV per atom on average in the coupling's effect on the formation energy.", "The hull is built from a list of measured and predicted phases of these elements, in the same method. Most of those were relaxed by a learned potential and then loosely by DFT, which in a few left the potential's cell as it was.", "In our tests the cohesive energies of 22 transition metals missed by 0.4 eV per atom on average, and a compound carries its elements' errors in proportion.", "The states at the Fermi level are averaged over about 0.1 eV.", "A label such as O1 counts that element's sites, in the structure's order.", "The formation energy is relative to ω-Ti (lower in r²SCAN than its usual form), fcc Ir and O₂ molecules.", "Our list of phases has no other structure of this formula, so none was compared."], "structure": {"cell": {"a": 6.424, "b": 6.46, "c": 3.064}, "sites": [["Ti", "2a", 0, 0, 0], ["Ir", "2c", 0.5, 0, 0.5], ["O", "4h", 0.1927, 0, 0.5], ["O", "4i", 0, 0.3055, 0]], "relaxed_in": "r²SCAN", "before_relaxation": {"source": "a calculated one from the Open Quantum Materials Database", "space_group": "Cmmm", "cell": {"a": 6.417, "b": 6.451, "c": 3.094}, "sites": [["Ti", "2a", 0, 0, 0], ["Ir", "2c", 0.5, 0, 0.5], ["O", "4h", 0.1926, 0, 0.5], ["O", "4i", 0, 0.3064, 0]]}}, "values": {"formation_energy_eV_per_atom": -2.066, "energy_above_hull_meV_per_atom": 72, "cohesive_energy_eV_per_atom": 5.93, "band_gap_eV": 0.0, "states_at_fermi_level_per_eV_per_atom": 0.38, "unenhanced_sommerfeld_coefficient_mJ_per_K2_per_mol_of_atoms": 0.89, "density_g_per_cm3": 7.94, "volume_Å3_per_atom": 10.6, "magnetic_order": "none", "formation_energy_with_spin_orbit_eV_per_atom": -2.087, "band_gap_with_spin_orbit_eV": 0.0, "states_at_fermi_level_with_spin_orbit_per_eV_per_atom": 0.45, "dimensions_of_bonding": 3, "is_polar": false, "nearest_neighbours_Å": {"Ir–O": 1.97, "Ti–O": 1.97}, "neighbours": {"Ti": "6 O at 1.97 Å [TiO₆ octahedron, angles 78 to 102°]", "Ir": "6 O (2 at 1.97 and 4 at 1.98 Å) [IrO₆ octahedron, angles 79 to 101°]", "O1": "2 Ti at 1.97 Å and 1 Ir at 1.97 Å", "O2": "1 Ti at 1.97 Å and 2 Ir at 1.98 Å"}, "shortest_distances_of_other_pairs_Å": {"Ti–Ti": 3.06, "Ir–Ir": 3.06, "Ti–Ir": 3.56}, "lowest_mixture_of_other_formulas": [{"formula": "IrO2", "space_group": "P4_2/mnm", "share_of_atoms": 0.5, "formation_energy_eV_per_atom": -0.949, "structure_is_from": "the Materials Project"}, {"formula": "TiO2", "space_group": "I4_1/amd", "share_of_atoms": 0.5, "formation_energy_eV_per_atom": -3.326, "structure_is_from": "the Materials Project"}], "energy_above_that_mixture_meV_per_atom": 72}, "notes_on_the_results": {"notes": ["Through its 6 O, Ti shares edges with 2 Ti, and corners with 8 Ir. Through its 6 O, Ir shares edges with 2 Ir, and corners with 8 Ti.", "The TiO₂ in the mixture lies 14 meV per atom below its usual form, which is in space group P4_2/mnm (COD 9001681).", "Weak moments appear on a coarse mesh of k-points, but not on the finest."]}, "run_times": {"relaxation_and_ground_state": ["The learned potential PET-MAD, first guess at the structure, which DFT may not use (6 atoms): 12 s on 4 vCPUs (Intel Xeon).", "Our DFT code, r²SCAN single point, 21 runs: from 4 s (6 atoms, 300 k-points, light settings) to 34 s (6 atoms, 1,440 k-points, spin-polarised) on 4 vCPUs, summing to 3.7 min.", "Our DFT code, r²SCAN single point (12 atoms, 192 k-points, spin-polarised, light settings): 7 s on 16 vCPUs (Intel Xeon).", "Our DFT code, r²SCAN relaxation (6 atoms, 576 k-points, spin-polarised, 6 steps): 25 s on 4 vCPUs (Intel Xeon Platinum 8488C).", "Our DFT code, r²SCAN single point with band energies (6 atoms, 700 k-points, bands at 504 k-points): 7 s on 4 vCPUs (AMD EPYC 9R45).", "Our DFT code, r²SCAN single point with density of states (6 atoms, 432 k-points, 3,456-point k-mesh for the density of states): 10 s on 4 vCPUs (Intel Xeon 6975P-C).", "Our DFT code, r²SCAN+SOC single point with density of states (6 atoms, 432 k-points, 3,456-point k-mesh for the density of states): 14 s on 16 vCPUs (Intel Xeon).", "Together these used 24 vCPU-minutes."]}}